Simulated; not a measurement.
{"material": "W(110) on Si₂N₂O(110) (sinoite structure)", "family": "metal films on covalent crystals", "design": {"metal": "W(110)", "substrate": "Si2N2O(110)"}, "interface": "W(110) on Si₂N₂O(110) (sinoite structure)", "metal_structure": "bcc", "model": "A clean film on a clean face, at 0 K. It is strained to a common cell with at least six of its atoms to a layer, and never to a smaller one or a multiple of that, even where the two lattices match, so it usually meets the face at many different sites. The work of adhesion is the work to part them, or twice the metal's surface energy if that is less. The contact angle follows from it by the Young–Dupré equation.", "method": "r²SCAN+rVV10 with PAW at 450 eV, in the DFT code. The learned potential PET-MAD searched for the face's reconstruction and the film's placing, and DFT relaxed the lowest that it found, with the ceramic's lower half held and the film's outer layers rigid. There is no dipole correction. Each material's crystal and surface energy, and an insulator's band edges, were calculated once beforehand, and aren't among this design's timed runs.", "check_against_measurements": {"summary": "This method failed its check. The work of adhesion was compared with published wetting, mostly read at second hand. Nearly all is of liquid drops, whose works were divided by 0.78, the median ratio of the liquids' measured tensions to the calculated surface energies. On 27 pairs, changes were 0.65 J/m² off, where 0.45 was allowed and predicting none gives 0.61, and the values were 0.7 J/m² too high on average, perhaps because the measured faces were oxidised. Changes of metal on one crystal were 0.44 off, against 0.70, and changes of crystal 0.92, against 0.36. The angle was not scored, and the height and the barrier are unchecked. Only six of the listed crystals were compared, and no film of Sb, Bi or a compound.", "properties": {}}, "work_of_adhesion_J_per_m2": 2.39, "work_to_part_J_per_m2": 2.39, "work_to_part_before_sides_relax_J_per_m2": 3.35, "work_to_part_by_PET_MAD_J_per_m2": 1.81, "given_back_as_sides_relax_J_per_m2": {"film": 0.08, "ceramic": 0.88}, "contact_angle_degrees": 113, "metal_surface_energy_J_per_m2": 3.91, "ceramic_surface_energy_mean_of_both_faces_J_per_m2": 2.17, "first_layer_above_highest_ceramic_atom_angstrom": 1.93, "first_layer_to_nearest_ceramic_atom": {"W–N": {"least_angstrom": 2.2, "mean_angstrom": 2.82, "film_atoms": 11, "film_atoms_near_the_least": 5, "near_means_within_angstrom": 0.35}, "W–Si": {"least_angstrom": 2.43, "mean_angstrom": 2.95, "film_atoms": 11, "film_atoms_near_the_least": 5, "near_means_within_angstrom": 0.35}, "W–O": {"least_angstrom": 2.65, "mean_angstrom": 3.42, "film_atoms": 11, "film_atoms_near_the_least": 2, "near_means_within_angstrom": 0.35}}, "in_the_top_angstrom_of_a_cell_of_the_bare_face": "1 N, 1 Si and 1 O", "area_angstrom2": 75.8, "film_principal_strains": [-0.0058, -0.0197], "angle_as_laid_between_film_shortest_in_plane_bond_and_face_shortest_repeat_degrees": 10.2, "k_mesh": [5, 2, 1], "electron_barrier_with_HSE06_edges_eV": 3.77, "ceramic_HSE06_gap_on_its_mesh_eV": 6.68, "barrier_range_over_the_middle_atoms_eV": 0.5, "barrier_definition": "The bulk's HSE06 conduction edge, lined up on the electrostatic potential at the slab's middle atoms, less the slab's r²SCAN+rVV10 Fermi level. The range is the span of those atoms' line-ups. That span is between single sites of a thin, relaxed slab, and isn't the mean's error. In 173 test designs the innermost atoms alone moved the mean by at most about 0.25 eV.", "bulk_HSE06_and_r2SCAN_edges_seconds_on_16_CPUs": 11, "crystals": ["Si₂N₂O is indexed in Cmc21, with a = 8.867 Å, b = 5.481 Å, c = 4.845 Å, as DFT relaxed it. It started from the Crystallography Open Database's entry 2000185, which PET-MAD relaxed first."], "structure_relaxed_by_PET_MAD": {"cell_angstrom": [[0.0, 5.212, 0.0], [-14.535, 0.0, 0.0], [0.0, 0.0, 27.631]], "elements": ["N", "N", "N", "Si", "Si", "Si", "O", "O", "O", "N", "N", "N", "Si", "Si", "Si", "Si", "Si", "Si", "N", "N", "N", "O", "O", "O", "Si", "Si", "Si", "N", "N", "N", "N", "N", "N", "Si", "Si", "Si", "O", "O", "O", "N", "N", "N", "Si", "Si", "Si", "Si", "Si", "Si", "N", "N", "N", "O", "O", "O", "Si", "Si", "Si", "N", "N", "N", "W", "W", "W", "W", "W", "W", "W", "W", "W", "W", "W", "W", "W", "W", "W", "W", "W", "W", "W", "W", "W", "W", "W", "W", "W", "W", "W", "W", "W", "W", "W", "W", "W", "W", "W", "W", "W", "W", "W", "W", "W", "W", "W", "W"], "positions_angstrom": [[-8.956, 3.495, 5.5], [-4.111, 3.495, 5.5], [-13.801, 3.495, 5.5], [-7.454, 3.856, 5.913], [-2.609, 3.856, 5.913], [-12.299, 3.856, 5.913], [-6.872, 0.126, 6.029], [-2.026, 0.126, 6.029], [-11.716, 0.126, 6.029], [-6.505, 2.692, 6.653], [-1.66, 2.692, 6.653], [-11.35, 2.692, 6.653], [-4.81, 2.925, 6.9], [-14.5, 2.925, 6.9], [-9.655, 2.925, 6.9], [-7.26, 1.242, 7.186], [-2.415, 1.242, 7.186], [-12.105, 1.242, 7.186], [-8.94, 1.427, 7.472], [-4.095, 1.427, 7.472], [-13.785, 1.427, 7.472], [-9.468, 4.005, 8.137], [-4.623, 4.005, 8.137], [-14.313, 4.005, 8.137], [-4.847, 0.339, 8.589], [-0.002, 0.339, 8.589], [-9.692, 0.339, 8.589], [-6.523, 0.718, 8.65], [-1.678, 0.718, 8.65], [-11.368, 0.718, 8.65], [-8.949, 0.506, 10.13], [-4.082, 0.502, 10.109], [-13.779, 0.524, 10.141], [-7.268, 0.838, 10.209], [-2.417, 0.883, 10.213], [-12.095, 0.857, 10.212], [-6.988, 2.301, 10.856], [-2.193, 2.389, 10.786], [-11.752, 2.323, 10.827], [-6.526, 4.907, 11.266], [-1.653, 4.98, 11.311], [-11.362, 4.948, 11.309], [-4.866, 5.238, 11.554], [-14.512, 5.132, 11.576], [-9.683, 5.174, 11.581], [-7.264, 3.494, 11.925], [-2.404, 3.543, 11.932], [-12.079, 3.502, 11.9], [-8.962, 3.721, 12.123], [-4.071, 3.87, 12.195], [-13.785, 3.643, 12.043], [-9.402, 1.128, 12.701], [-4.722, 1.286, 12.548], [-14.163, 0.984, 12.805], [-4.83, 2.752, 13.27], [0.029, 2.561, 13.183], [-9.709, 2.634, 13.254], [-6.518, 3.208, 13.484], [-1.647, 2.974, 13.368], [-11.39, 3.072, 13.459], [-3.432, 7.731, 15.385], [-2.142, 5.359, 15.539], [-0.816, 8.219, 15.442], [-6.109, 7.182, 15.398], [-4.736, 4.874, 15.478], [-8.759, 6.618, 15.455], [-7.394, 4.293, 15.314], [-11.386, 6.233, 15.466], [-10.058, 9.059, 15.416], [-14.02, 5.806, 15.394], [-12.713, 8.625, 15.276], [-2.785, 9.114, 17.664], [-1.469, 6.749, 17.657], [-0.124, 4.384, 17.649], [-5.44, 8.628, 17.613], [-4.135, 6.27, 17.644], [-8.079, 8.145, 17.614], [-6.771, 5.77, 17.632], [-10.731, 7.687, 17.617], [-9.394, 5.301, 17.652], [-13.369, 7.227, 17.615], [-12.046, 4.844, 17.616], [-3.457, 7.685, 19.895], [-2.136, 5.316, 19.895], [-0.814, 8.159, 19.895], [-6.1, 7.211, 19.895], [-4.778, 4.842, 19.895], [-8.743, 6.737, 19.895], [-7.421, 4.368, 19.895], [-11.385, 6.263, 19.895], [-10.064, 9.106, 19.895], [-14.028, 5.79, 19.895], [-12.707, 8.633, 19.895], [-2.796, 9.106, 22.131], [-1.475, 6.737, 22.131], [-0.154, 4.368, 22.131], [-5.439, 8.633, 22.131], [-4.118, 6.264, 22.131], [-8.082, 8.159, 22.131], [-6.76, 5.79, 22.131], [-10.725, 7.685, 22.131], [-9.403, 5.316, 22.131], [-13.367, 7.211, 22.131], [-12.046, 4.842, 22.131]]}, "structure_relaxed_by_DFT": {"cell_angstrom": [[0.0, 5.212, 0.0], [-14.535, 0.0, 0.0], [0.0, 0.0, 27.631]], "elements": ["N", "N", "N", "Si", "Si", "Si", "O", "O", "O", "N", "N", "N", "Si", "Si", "Si", "Si", "Si", "Si", "N", "N", "N", "O", "O", "O", "Si", "Si", "Si", "N", "N", "N", "N", "N", "N", "Si", "Si", "Si", "O", "O", "O", "N", "N", "N", "Si", "Si", "Si", "Si", "Si", "Si", "N", "N", "N", "O", "O", "O", "Si", "Si", "Si", "N", "N", "N", "W", "W", "W", "W", "W", "W", "W", "W", "W", "W", "W", "W", "W", "W", "W", "W", "W", "W", "W", "W", "W", "W", "W", "W", "W", "W", "W", "W", "W", "W", "W", "W", "W", "W", "W", "W", "W", "W", "W", "W", "W", "W", "W", "W"], "positions_angstrom": [[-8.956, 3.495, 5.5], [-4.111, 3.495, 5.5], [-13.801, 3.495, 5.5], [-7.454, 3.856, 5.913], [-2.609, 3.856, 5.913], [-12.299, 3.856, 5.913], [-6.872, 0.126, 6.029], [-2.026, 0.126, 6.029], [-11.716, 0.126, 6.029], [-6.505, 2.692, 6.653], [-1.66, 2.692, 6.653], [-11.35, 2.692, 6.653], [-4.81, 2.925, 6.9], [-14.5, 2.925, 6.9], [-9.655, 2.925, 6.9], [-7.26, 1.242, 7.186], [-2.415, 1.242, 7.186], [-12.105, 1.242, 7.186], [-8.94, 1.427, 7.472], [-4.095, 1.427, 7.472], [-13.785, 1.427, 7.472], [-9.468, 4.005, 8.137], [-4.623, 4.005, 8.137], [-14.313, 4.005, 8.137], [-4.847, 0.339, 8.589], [-0.002, 0.339, 8.589], [-9.692, 0.339, 8.589], [-6.523, 0.718, 8.65], [-1.678, 0.718, 8.65], [-11.368, 0.718, 8.65], [-8.946, 0.513, 10.124], [-4.083, 0.507, 10.104], [-13.777, 0.544, 10.133], [-7.268, 0.858, 10.214], [-2.42, 0.897, 10.211], [-12.093, 0.883, 10.21], [-6.979, 2.324, 10.849], [-2.186, 2.407, 10.761], [-11.739, 2.357, 10.791], [-6.528, 4.932, 11.277], [-1.655, 5.0, 11.314], [-11.359, 4.981, 11.311], [-4.863, 5.254, 11.559], [-14.508, 5.149, 11.566], [-9.675, 5.192, 11.584], [-7.267, 3.512, 11.925], [-2.405, 3.55, 11.916], [-12.079, 3.524, 11.875], [-8.968, 3.729, 12.12], [-4.072, 3.874, 12.18], [-13.787, 3.652, 11.999], [-9.359, 1.156, 12.68], [-4.686, 1.305, 12.538], [-14.144, 1.002, 12.784], [-4.822, 2.762, 13.273], [0.048, 2.581, 13.166], [-9.728, 2.642, 13.259], [-6.52, 3.208, 13.484], [-1.639, 2.979, 13.348], [-11.413, 3.083, 13.432], [-3.462, 7.698, 15.395], [-2.166, 5.328, 15.516], [-0.833, 8.198, 15.399], [-6.131, 7.176, 15.401], [-4.768, 4.863, 15.47], [-8.764, 6.633, 15.452], [-7.415, 4.315, 15.316], [-11.403, 6.21, 15.46], [-10.076, 9.048, 15.435], [-14.042, 5.774, 15.398], [-12.727, 8.595, 15.272], [-2.797, 9.09, 17.635], [-1.485, 6.726, 17.637], [-0.141, 4.354, 17.632], [-5.455, 8.607, 17.606], [-4.146, 6.25, 17.631], [-8.093, 8.134, 17.603], [-6.784, 5.756, 17.624], [-10.748, 7.667, 17.609], [-9.403, 5.284, 17.636], [-13.387, 7.211, 17.602], [-12.063, 4.824, 17.602], [-3.469, 7.667, 19.883], [-2.148, 5.298, 19.883], [-0.826, 8.141, 19.883], [-6.112, 7.193, 19.883], [-4.79, 4.824, 19.883], [-8.754, 6.719, 19.883], [-7.433, 4.35, 19.883], [-11.397, 6.246, 19.883], [-10.076, 9.088, 19.883], [-14.04, 5.772, 19.883], [-12.718, 8.615, 19.883], [-2.808, 9.088, 22.118], [-1.487, 6.719, 22.118], [-0.166, 4.35, 22.118], [-5.451, 8.615, 22.118], [-4.13, 6.246, 22.118], [-8.094, 8.141, 22.118], [-6.772, 5.772, 22.118], [-10.736, 7.667, 22.118], [-9.415, 5.298, 22.118], [-13.379, 7.193, 22.118], [-12.058, 4.824, 22.118]]}, "notes_on_the_results": {"warnings": ["The ceramic's top, from which the height is taken, is at its highest N, and 0.21 Å above the bare face's. Of the atoms in its outer 1 Å, 2 of 3 N have risen by 0.16 to 0.21 Å, 3 of 3 Si have risen by 0.30 to 0.41 Å and 1 of 3 O has sunk by 0.22 Å. The rest have kept their heights within 0.1 Å."]}, "run_times": ["search of a film's placings with PET-MAD (104 atoms): 84 s on 16 vCPUs (AMD EPYC).", "r²SCAN+rVV10 relaxation of a slab, 5 runs (44 to 104 atoms): 44 to 249 s each on 16 vCPUs (AMD EPYC, Intel Xeon).", "r²SCAN+rVV10 levels of a slab (104 atoms): 66 s on 16 vCPUs (AMD EPYC)."]}